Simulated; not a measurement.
{"formula": "K2EuNb5O15", "space_group": "Pbam", "property": "orbital make-up of the electronic states", "method": {"name": "r²SCAN, with Löwdin's projections of the states", "program": "our DFT code", "known_error": "In our tests on 61 crystals, our DFT code and VASP agreed within 0.05 eV on a centre and 1 point on a share nine times in ten, but another choice of orbitals often changes a share by 10 to 60% of itself, and typically moves a centre by 0.1 eV, or by 0.3 for an early metal's d and 0.7 for a metal's p."}, "notes": ["Our DFT code projects the states on free atoms' orbitals, made orthogonal by Löwdin's method, and our own script averages over energy, so counts and shares are approximate.", "A shell's centre is the mean energy of the middle 80% of its filled states, over all its element's atoms, and its marks are the means around their 10% and 90% points. Its count includes its share of the bonds, so a formally empty shell has one too.", "What a shell has below the lowest energy that is counted, as in the 2s bands of N, O and F, is left out, so its count can be short.", "Energies are from the valence-band top, and states are counted down to −12 eV, or −17 for K 3p. A shell may have gaps between its marks, so its centre is a mean and needn't be a level. Weight in a distant band can pull a mark far out, and the centre too.", "The shares of the highest filled and the lowest empty state are means over any states that are degenerate with them. Those within 0.3 eV can differ, since a flatter band nearby can outweigh that state.", "The rest of the states lies in shells that aren't named, such as most elements' outer s, or in no orbital, as between the atoms. Most metals' empty p shells aren't projected on, so their neighbours' counts and shares take in part of that weight.", "The d shell of Eu is wide enough to take in part of the neighbours' states, so its weight in the filled states can be too high.", "These states are calculated without spin–orbit coupling, which would split Eu 4f.", "The remaining notes are on the crystal's structure and ground state.", "r²SCAN puts Eu's filled 4f levels too high, which narrows the gap of a compound of divalent Eu or closes it, and its volume can be 5% too small. It also binds trivalent Eu too weakly, by about 0.6 eV for each Eu atom beyond its usual error, in our test against measurement.", "Beside the open 4f shell of trivalent Ce, Eu or Yb, the gap in r²SCAN usually opens at the 4f levels, and was 4 to 8 times too narrow in our tests on five oxides.", "r²SCAN can choose the wrong magnetic order, or give one to a crystal that really has none."], "caution": "The crystal's structure or ground state is in some doubt; see the notes after the results.", "values": {"filled_shells": {"K 3p": {"electrons_per_atom": 6.0, "centre_eV": -11.66, "lower_mark_eV": -11.7, "upper_mark_eV": -11.6}, "Eu 5d": {"electrons_per_atom": 1.0, "centre_eV": -3.01, "lower_mark_eV": -4.9, "upper_mark_eV": -1.1}, "Eu 4f": {"electrons_per_atom": 6.3, "centre_eV": -1.01, "lower_mark_eV": -1.7, "upper_mark_eV": -0.3}, "Nb 4d": {"electrons_per_atom": 2.5, "centre_eV": -3.97, "lower_mark_eV": -5.3, "upper_mark_eV": -2.1}, "O 2p": {"electrons_per_atom": 4.9, "centre_eV": -2.47, "lower_mark_eV": -4.8, "upper_mark_eV": -0.7}}, "shares_within_0.3_eV_of_the_valence_band_top_percent": {"O 2p": 69, "Eu 4f": 28, "Nb 4d": 1, "the rest": 1}, "shares_within_0.3_eV_of_the_conduction_band_bottom_percent": {"Eu 4f": 77, "O 2p": 21, "Nb 4d": 1, "the rest": 2}, "shares_of_the_highest_filled_state_percent": {"O 2p": 70, "Eu 4f": 28, "the rest": 2}, "shares_of_the_lowest_empty_state_percent": {"Eu 4f": 85, "O 2p": 13, "Nb 4d": 1, "the rest": 2}, "other_spins_edge_below_the_valence_band_top_eV": 0.16, "other_spins_edge_above_the_conduction_band_bottom_eV": 1.73, "top_and_bottom_have_opposite_spins": false}, "structure": {"cell": {"a": 12.525, "b": 12.668, "c": 3.901}, "sites": [["K", "4g", 0.1652, 0.3228, 0], ["Eu", "2a", 0, 0, 0], ["Nb", "2d", 0, 0.5, 0.5], ["Nb", "4h", 0.0723, 0.7891, 0.5], ["Nb", "4h", 0.2154, 0.0785, 0.5], ["O", "2c", 0, 0.5, 0], ["O", "4g", 0.0837, 0.8129, 0], ["O", "4g", 0.1899, 0.0737, 0], ["O", "4h", 0.0045, 0.6547, 0.5], ["O", "4h", 0.0691, 0.1528, 0.5], ["O", "4h", 0.1128, 0.9499, 0.5], ["O", "4h", 0.1604, 0.4936, 0.5], ["O", "4h", 0.2151, 0.7145, 0.5]], "relaxed_in": "r²SCAN", "starting_structure": "a calculated one from the Materials Project"}, "ground_state": {"method": "r²SCAN", "program": "our DFT code", "energy_above_hull_meV_per_atom": 4, "magnetic_order": "ferromagnetic", "kind_of_order_is_decided_in_this_method": false}, "notes_on_the_results": {"notes": ["The highest energy at which K 3p holds most of the states is −11.55 eV, and the next band begins 5.85 eV above that.", "The remaining notes are on the crystal's structure and ground state.", "The crystal's relaxation began in space group P4/mbm with 46 atoms in the primitive cell, and didn't keep that symmetry.", "Its Eu has a moment of about 6 μB, which marks it as trivalent, or nearly so. The real trivalent ion has no moment in its ground state, since its orbital moment, which is left out here, cancels its spin. r²SCAN also puts its one empty majority-spin 4f level at or just above the Fermi level, which closes any real gap or makes it far too narrow.", "The magnetic order is undecided, since no other order was obtained on this structure."]}, "run_times": {"this_property": ["Our DFT code, r²SCAN single point with density of states (46 atoms, 72 k-points, 350-point k-mesh for the density of states, spin-polarised): 5.0 min on 16 vCPUs (AMD EPYC)."]}}